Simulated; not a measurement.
{"formula": "YZr5N6", "space_group": "C2/m", "property": "orbital make-up of the electronic states", "method": {"name": "r²SCAN, with Löwdin's projections of the states", "program": "our DFT code", "known_error": "In our tests on 61 crystals, our DFT code and VASP agreed within 0.05 eV on a centre and 1 point on a share nine times in ten, but another choice of orbitals often changes a share by 10 to 60% of itself, and typically moves a centre by 0.1 eV, or by 0.3 for an early metal's d and 0.7 for a metal's p."}, "notes": ["Our DFT code projects the states on free atoms' orbitals, made orthogonal by Löwdin's method, and our own script averages over energy, so counts and shares are approximate.", "A shell's centre is the mean energy of the middle 80% of its filled states, over all its element's atoms, and its marks are the means around their 10% and 90% points. Its count includes its share of the bonds, so a formally empty shell has one too.", "What a shell has below the lowest energy that is counted, as in the 2s bands of N, O and F, is left out, so its count can be short.", "Energies are from the Fermi level, and states are counted down to −12 eV. A shell may have gaps between its marks, so its centre is a mean and needn't be a level. Weight in a distant band can pull a mark far out, and the centre too.", "Densities of states are of both spins, and are converged to about 5%, except beside narrow peaks and in dips. Those at the Fermi level are averaged over about 0.1 eV, so beside a steep edge they take in its tail.", "The rest of the states lies in shells that aren't named, such as most elements' outer s, or in no orbital, as between the atoms. Most metals' empty p shells aren't projected on, so their neighbours' counts and shares take in part of that weight.", "The d shell of Y is wide enough to take in part of the neighbours' states, so its weight in the filled states and at the Fermi level can be too high."], "values": {"filled_shells": {"Y 4d": {"electrons_per_atom": 1.7, "centre_eV": -4.34, "lower_mark_eV": -6.5, "upper_mark_eV": -0.8}, "Zr 4d": {"electrons_per_atom": 2.4, "centre_eV": -4.19, "lower_mark_eV": -6.4, "upper_mark_eV": -0.5}, "N 2p": {"electrons_per_atom": 4.1, "centre_eV": -5.04, "lower_mark_eV": -6.4, "upper_mark_eV": -3.5}}, "states_at_the_fermi_level_per_eV_per_atom": 0.31, "mean_states_per_eV_per_atom_in_ranges_from_the_fermi_level": {"−1.5 to 0 eV": 0.21, "−0.3 to 0 eV": 0.28, "0 to 0.3 eV": 0.31, "0 to 1.5 eV": 0.38}, "shares_at_the_fermi_level_percent": {"Zr 4d": 73, "N 2p": 17, "Y 4d": 7, "the rest": 3}, "states_at_the_fermi_level_per_eV_per_atom_of_its_element": {"Y 4d": 0.25, "Zr 4d": 0.54, "N 2p": 0.1}}, "structure": {"cell": {"a": 5.668, "b": 9.817, "c": 5.673, "beta": 109.48}, "sites": [["Y", "2a", 0, 0, 0], ["Zr", "2d", 0, 0.5, 0.5], ["Zr", "4g", 0, 0.3336, 0], ["Zr", "4h", 0, 0.1657, 0.5], ["N", "4i", 0.2557, 0, 0.7469], ["N", "8j", 0.2443, 0.3301, 0.7427]], "relaxed_in": "r²SCAN", "starting_structure": "a calculated one from the Alexandria database"}, "ground_state": {"method": "r²SCAN", "program": "our DFT code", "energy_above_hull_meV_per_atom": 22, "magnetic_order": "none"}, "notes_on_the_results": {"notes": ["Within 1.5 eV of the Fermi level the density of states, per eV and atom and averaged over about 0.1 eV, is highest (0.44) at the upper end of that range. Within 1.5 eV of the Fermi level it is lowest (0.13) at the lower end of that range."]}, "run_times": {"this_property": ["Our DFT code, r²SCAN single point with density of states (12 atoms, 448 k-points, 2,352-point k-mesh for the density of states): 35 s on 16 vCPUs (AMD EPYC)."]}}